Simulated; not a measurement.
{"formula": "Y2O2Se", "space_group": "P-3m1", "property": "dielectric response", "method": {"name": "r²SCAN perturbation theory, at 0 K", "program": "dft", "known_error": "In our tests against measurements, in r²SCAN, electronic permittivities of main-group and closed-shell compounds were typically 4% too high (65 crystals), and static ones under 20 were 4% off (85, mostly measured at room temperature)."}, "notes": ["The indices and the reflectance, at normal incidence, hold well below the gap and above the vibrations, and the polarisability is by Clausius and Mossotti's relation. A single permittivity is a mean over directions, and the single index and the reflectance follow from the mean electronic permittivity. The principal indices are listed lowest first, and the birefringence is their spread.", "Tensors have x along a and y in the plane of a and b, and a Born tensor is that of the atom at its site's listed position, with a row for each direction of the field.", "The listed frequencies are harmonic, at Γ and transverse, with each degenerate set given once. Stability away from Γ wasn't calculated.", "The remaining notes are on the crystal's structure and ground state.", "The gap in r²SCAN is typically 20 to 30% too narrow, by our tests."], "caution": "The crystal's structure or ground state is in some doubt; see the notes after the results.", "values": {"static_permittivity": 13.5, "electronic_permittivity": 5.07, "ionic_permittivity": 8.4, "refractive_index": 2.25, "principal_refractive_indices": [2.251, 2.252, 2.252], "birefringence": 0.001, "reflectance_below_the_gap": 0.148, "electronic_polarisability_Å3_per_formula_unit": 11.9, "static_permittivity_tensor": [[13.1, 0, 0], [0, 13.1, 0], [0, 0, 14.2]], "electronic_permittivity_tensor": [[5.07, 0, 0], [0, 5.07, 0], [0, 0, 5.07]], "born_charges_e": [{"site": "Y", "mean": 3.78, "tensor": [[3.65, 0, 0], [0, 3.65, 0], [0, 0, 4.04]]}, {"site": "O", "mean": -2.71, "tensor": [[-2.62, 0, 0], [0, -2.62, 0], [0, 0, -2.9]]}, {"site": "Se", "mean": -2.14, "tensor": [[-2.07, 0, 0], [0, -2.07, 0], [0, 0, -2.29]]}], "infrared_active_frequencies_cm-1": [143, 188, 353, 423], "permittivity_that_each_adds": [2.02, 1.81, 3.35, 1.22], "other_optical_frequencies_cm-1": [139, 255, 419, 464], "highest_polar_longitudinal_frequency_cm-1": 571}, "structure": {"cell": {"a": 3.833, "c": 6.804}, "sites": [["Y", "2d", "1/3", "2/3", 0.2912], ["O", "2d", "1/3", "2/3", 0.6254], ["Se", "1a", 0, 0, 0]], "relaxed_in": "r²SCAN", "starting_structure": "a calculated one from the Materials Project"}, "ground_state": {"method": "r²SCAN", "program": "dft", "energy_above_hull_meV_per_atom": 0, "magnetic_order": "none"}, "notes_on_the_results": {"notes": ["Of the 8.40 that the ions add to the mean permittivity, 3.35 comes from the vibration at 353 cm⁻¹ (kinetic energy 87% O and 13% Y), 2.02 from that at 143 cm⁻¹ (72% Se and 25% Y) and 1.81 from that at 188 cm⁻¹ (68% Se and 32% Y). The polar vibrations' mean frequency, weighted by what each adds and taken over inverse squares, is 214 cm⁻¹.", "The lowest optical vibration's kinetic energy is 97% Y, and the highest one's 98% O.", "The structure's symmetry forbids piezoelectricity.", "The remaining notes are on the crystal's structure and ground state.", "Learned potentials relaxed some other structures of this formula and put them higher, and DFT didn't calculate them, so one may still be lower."]}, "run_times": {"this_property": ["r²SCAN DFPT Γ-point phonons, permittivity and Born charges with their ground state (5 atoms, 196 k-points, further k-points of its own for the field's response): 43 s on 4 vCPUs (Intel Xeon 6975P-C)."]}}